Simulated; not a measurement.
{"formula": "Sm3NpN4", "space_group": "P2/c", "property": "band gap", "method": {"name": "HSE06, without phonons or spin–orbit coupling", "program": "our DFT code", "known_error": "In our tests HSE06 left no gap in two magnets that are measured to have one of about 1 eV or more."}, "notes": ["The calculation keeps the crystal's symmetry, so it could miss a gap that needs orbitals or charges to order, or atoms to pair.", "The remaining notes are on the crystal's structure and ground state.", "Sm is calculated as trivalent, with its 4f electrons held in the core, so their moment and levels are left out. Its PAW file is pslibrary's, regenerated with an added f projector that was set by agreement with VASP.", "A partly filled 5f shell has several states in r²SCAN, and a calculation can end in one that is up to 0.1 eV per atom above the lowest, with another gap and another ranking of the magnetic orders. In our tests, r²SCAN's volumes for metals with moments on uranium, plutonium or americium ran from 6% too small to 15% too large.", "The ground state's moments on neptunium are the spins alone, without the orbital moments that spin–orbit coupling brings. The real moments on neptunium, and their order, may be quite different, and in many such metals they vanish.", "Spin–orbit coupling, which is left out, splits the 5f bands of neptunium, and DFT can miss strong correlation in them, so the real states at the Fermi level may be quite different.", "r²SCAN can give a metal moments that are too large, or that the real one lacks, and can choose the wrong order."], "values": {"band_gap_eV": 0.0}, "structure": {"cell": {"a": 6.141, "b": 7.094, "c": 6.142, "beta": 109.49}, "sites": [["Sm", "2e", 0, 0.1257, 0.25], ["Sm", "2e", 0, 0.6233, 0.25], ["Sm", "2f", 0.5, 0.3762, 0.25], ["Np", "2f", 0.5, 0.8731, 0.25], ["N", "4g", 0.2557, 0.3661, 0.5091], ["N", "4g", 0.2642, 0.1182, 0.9977]], "relaxed_in": "r²SCAN", "starting_structure": "a guess, made by putting other elements into a known structure and scaling its cell"}, "ground_state": {"method": "r²SCAN", "program": "our DFT code", "energy_above_hull_meV_per_atom": 0, "band_gap_eV": 0.0, "magnetic_order_without_4f_moments": "antiferromagnetic"}, "run_times": {"this_property": ["Our DFT code, HSE06 single point with band energies, 3 runs (32 atoms, 32 k-points, bands at 7 k-points, spin-polarised): 45 min to 3.2 h each on 32 vCPUs, summing to 5.1 h.", "Our DFT code, PBEsol+U single point, 3 runs (32 atoms, 4 k-points, spin-polarised): 23 s to 2.8 min each on 4 vCPUs (AMD EPYC), summing to 3.8 min.", "Our DFT code, PBEsol+U single point (32 atoms, 4 k-points, spin-polarised): 45 s on 16 vCPUs (AMD EPYC).", "Our DFT code, PBEsol+U search for the lowest filling of the orbitals (32 atoms, 4 k-points, spin-polarised, light settings): 2.0 min on 4 vCPUs (AMD EPYC).", "Our DFT code, HSE06 single point with band energies, with its SCF unconverged, 2 runs (32 atoms, 32 k-points, bands at 7 k-points, spin-polarised): 8.0 to 9.8 min each on 32 vCPUs.", "Together these used 174 vCPU-hours."]}}